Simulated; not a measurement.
{"formula": "NaBaInSe3", "space_group": "Cmcm", "property": "effective masses", "method": {"name": "r²SCAN+rVV10 without spin–orbit coupling or phonons, as the bare bands' conductivity masses, averaged over each edge's carriers at 300 K", "program": "The DFT code and BoltzTraP2 26.3.1", "known_error": "In our tests against HSE06 with spin–orbit coupling, r²SCAN's mean masses were 8% off for the electrons of 12 semiconductors and 13% off for the holes of nine, which were mostly too light."}, "notes": ["A carrier's mass is the harmonic mean over directions.", "The distance to the next band is the least at one k-point, among the states within 0.1 eV of the edge.", "Spin–orbit coupling on its heavy atoms can change the masses markedly.", "The remaining notes are on the crystal's structure and ground state.", "The gap in r²SCAN+rVV10 is typically 20 to 30% too narrow, by our tests."], "values": {"electron_mass_mₑ": 0.31, "electron_masses_by_direction_mₑ": {"along a": 0.19, "along c": 0.38, "along b": 0.56}, "electron_density_of_states_mass_mₑ": 0.35, "effective_density_of_conduction_states_at_300_K_per_cm3": 5.1e+18, "conduction_bottom_at": "Γ", "distance_to_the_next_conduction_band_eV": 0.25, "hole_mass_mₑ": 1.2, "hole_masses_by_direction_mₑ": {"along a": 0.56, "along b": 2.0, "along c": 4.2}, "hole_density_of_states_mass_mₑ": 2.0, "effective_density_of_valence_states_at_300_K_per_cm3": 7e+19, "valence_top_at": "Γ", "distance_to_the_next_valence_band_eV": 0.0}, "structure": {"cell": {"a": 4.307, "b": 14.591, "c": 10.886}, "sites": [["Na", "4a", 0, 0, 0], ["Ba", "4c", 0, 0.2545, 0.25], ["In", "4c", 0, 0.537, 0.25], ["Se", "4c", 0, 0.9283, 0.25], ["Se", "8f", 0, 0.3563, 0.5659]], "relaxed_in": "r²SCAN+rVV10", "starting_structure": "a calculated one from the Alexandria database"}, "ground_state": {"method": "r²SCAN+rVV10", "program": "dft", "energy_above_hull_meV_per_atom": 43, "magnetic_order": "none"}, "run_times": {"this_property": ["r²SCAN+rVV10 single point with band energies, 6 runs (12 atoms, 48 k-points): from 7 s (bands at 193 k-points) to 23 s (bands at 320 k-points) on 16 vCPUs, summing to 99 s.", "BoltzTraP2, band interpolation and Boltzmann transport (12 atoms, 9 bands, 584 irreducible k-points): 13 s on 4 vCPUs (AMD EPYC).", "Together these used 27 vCPU-minutes."]}}